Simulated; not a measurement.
{"material": "amorphous SiO₂/largely crystalline HfO₂ with an oxide layer of 75% Al and 25% Ho", "family": "dipole layers between amorphous silica and largely crystalline hafnia", "design": {"dopant": "Al", "codopant": "Ho", "share": 25}, "added_cations_1e14_per_cm2": {"Al": 5.44, "Ho": 1.81}, "method": "Learned potentials made this structure. NEP89 quenched the two films, and PET-MAD relaxed them, and then, with every mass set to 25 u, melted the middle of the stack at 5000 K, held it at 3200 K for 4.5 ps, cooled it to 1400 K in 9 ps and then to 100 K, and relaxed it. r²SCAN in our DFT code at 500 eV (PAW, Γ point, dipole correction) then relaxed it for up to 12 steps, towards 0.12 eV/Å. Atoms tagged 0 stayed where the potentials put them, and those tagged 2 moved as one body. The undoped stacks' and crystalline oxides' values were calculated beforehand in our DFT code, with the same PAW files. A threshold shift is the vacuum step of a blank, which is the same stack with a layer of HfO₂, less this stack's. The learned potential is poor for open 4f shells, so it melted Y in place of Ho, and only the DFT relaxation tells the two apart. There Ho is trivalent, with its 4f electrons held in the core, so their levels are left out of the gap.", "check_against_measurements": "This method missed its check: for six elements, differences between mean shifts were 0.32 V off, where 0.25 was allowed and predicting no change gives 0.44. That supports a large change's direction, and not its size. The other quantities are unchecked. Measured with Al alone, in other stacks: +40 mV for each 10¹⁴/cm² (Suarez-Segovia et al., IEEE Electron Device Letters), and +0.12 V for 0.56 nm of its oxide (Zheng et al., IEEE Transactions on Electron Devices, 2022). No measured shift was compared for Ho.", "limits": "There is no silicon channel, gate metal or fixed charge, and the layer was put at the interface by hand. The potentials have no explicit long-range electrostatics. PET-MAD's energies favour large dipoles more than r²SCAN's do, so it probably exaggerates differences between layers. The slab's free faces can set its gap. The melt's height is fixed by an assumed volume for each oxide, which the added thickness mostly repeats.", "note": "This is one small glass. Its step scatters from glass to glass by 0.6 to 1.2 V, depending on the layer, so only the mean of many is a prediction. A state's shares are as our DFT code divides it among the atoms, and another division would give other shares.", "caution": "Some of these results are doubtful; see the notes after them.", "zero_of_the_shifts": "The blank only adds HfO₂ to HfO₂, which should shift nothing, yet its vacuum step lies 0.26 ± 0.05 V from that of the stack with no layer, for an unknown cause. So the zero of these shifts is unsure by about that much, and those from the blank were mostly more negative than the measured ones.", "threshold_shift_of_all_cells_V": {"mean": 0.084, "standard_error": 0.072, "cells": 127, "mean_from_the_stack_with_no_layer": 0.348}, "r2SCAN": {"vacuum_step_hafnia_less_silica_eV": -2.696, "slab_gap_eV": 3.245, "highest_filled_state_shares": {"Si": 0.03, "O": 0.96, "Hf": 0.0, "Al": 0.0, "Ho": 0.01}, "lowest_empty_state_shares": {"Si": 0.0, "O": 0.4, "Hf": 0.6, "Al": 0.0, "Ho": 0.0}, "threshold_shift_V": 0.855, "largest_force_left_eV_per_angstrom": 0.117, "dopants": {"Al": {"effective_coordination_number": 4.07, "oxygen_bond_angstrom": 1.796, "share_of_its_oxygens_on_Si": 0.24, "share_of_its_oxygens_on_Hf": 0.71}, "Ho": {"effective_coordination_number": 4.22, "oxygen_bond_angstrom": 2.179, "share_of_its_oxygens_on_Si": 0.7, "share_of_its_oxygens_on_Hf": 0.3}}, "Si_O_Si_bridges": 42, "oxygens_on_one_Si": 12, "O_O_bonds": 0}, "structure_from_the_learned_potentials": {"cell_angstrom": [10.5, 10.5, 29.0], "elements": "Si O O O O Si Si O O O Si O Si O O Si Si O Si Si O O O O O O O Si O O Si O O O O O O O Si O Si Si O O Si O Si O O O O Si O O O O Si O O O Si O O Si O O Si O O Si Si Si O O O O Hf O O Hf Hf O O O O O Hf O O O O O Hf O O O Hf O O O O O O Hf O O Hf Hf Hf O O O O O Hf O O Hf Hf Hf O O Hf O O Hf O O O O Hf Hf O O Hf O Hf O Hf Hf O Hf Hf O Al Al O Al O Ho Ho Al O O O O O Al O O O O Al O", "tags": "11111010010010001101010101001101001111001001101010010010000111100101101111211121121112111212112221221111212212122111111222222121212211222212222211111111111111111111", "positions_angstrom": [[8.842, 2.59, 12.661], [7.204, 0.05, 16.622], [2.437, 8.512, 11.414], [1.049, 8.542, 16.586], [8.841, 4.147, 13.088], [1.683, 9.349, 6.073], [9.129, 6.876, 9.769], [3.358, 4.165, 8.669], [4.925, 0.256, 5.83], [8.473, 8.225, 10.405], [9.61, 0.079, 6.257], [5.833, 0.377, 8.297], [0.029, 0.306, 13.792], [0.012, 7.313, 8.949], [5.95, 8.423, 5.501], [5.747, 9.278, 8.567], [7.745, 1.913, 10.051], [1.573, 3.789, 12.738], [7.364, 8.308, 6.345], [4.894, 2.154, 11.069], [2.105, 6.207, 7.916], [0.269, 6.024, 12.754], [8.967, 1.576, 6.079], [7.52, 1.71, 13.156], [4.511, 8.769, 7.622], [5.934, 8.993, 10.131], [7.072, 8.589, 7.928], [4.584, 9.181, 6.028], [7.855, 0.308, 10.263], [0.305, 9.849, 12.485], [1.116, 0.447, 8.378], [5.377, 0.751, 11.808], [8.209, 4.13, 6.769], [3.106, 8.949, 5.35], [8.129, 6.686, 13.291], [2.901, 6.091, 12.598], [6.283, 2.572, 10.284], [3.739, 9.617, 16.351], [8.014, 2.541, 7.001], [8.266, 6.064, 8.67], [1.066, 6.934, 16.183], [0.682, 6.831, 7.545], [0.907, 7.991, 6.466], [7.232, 9.569, 12.405], [6.472, 0.483, 12.95], [1.533, 2.036, 8.363], [7.408, 9.361, 10.766], [8.243, 2.182, 8.573], [1.579, 5.188, 10.438], [2.145, 10.183, 7.385], [6.48, 2.259, 6.594], [1.652, 9.98, 11.461], [10.131, 0.107, 7.815], [10.202, 5.732, 6.889], [4.406, 3.089, 12.25], [7.892, 6.78, 6.176], [8.597, 5.654, 7.12], [3.987, 2.076, 7.403], [8.492, 9.428, 5.938], [9.106, 5.798, 10.959], [1.506, 5.21, 12.089], [3.667, 6.54, 10.071], [8.834, 2.559, 11.048], [5.31, 1.259, 7.034], [0.48, 10.253, 5.379], [3.722, 1.935, 9.944], [3.064, 2.584, 8.601], [1.208, 10.347, 9.902], [4.894, 7.654, 12.295], [2.675, 5.5, 9.236], [3.545, 7.315, 11.528], [9.17, 5.692, 12.593], [1.394, 0.442, 14.661], [7.13, 2.388, 19.08], [1.978, 9.24, 21.836], [0.282, 0.083, 19.99], [7.451, 9.006, 17.992], [3.406, 1.542, 15.671], [8.976, 9.24, 21.835], [5.31, 0.666, 16.198], [1.926, 6.571, 19.552], [3.728, 8.914, 23.649], [2.575, 8.362, 18.827], [5.61, 4.837, 17.79], [1.349, 5.999, 17.627], [1.974, 1.267, 21.635], [0.363, 4.007, 18.016], [0.277, 5.234, 19.936], [1.632, 0.392, 17.758], [5.477, 3.988, 21.835], [9.234, 10.338, 17.946], [8.978, 3.992, 21.838], [5.605, 6.115, 19.447], [5.424, 9.796, 18.242], [3.727, 1.221, 23.589], [0.226, 6.473, 23.6], [3.729, 10.353, 22.118], [10.126, 6.453, 15.669], [7.228, 6.472, 23.594], [1.978, 3.992, 21.833], [0.219, 7.759, 19.827], [7.103, 7.574, 19.387], [3.639, 0.426, 20.028], [5.518, 1.001, 19.463], [0.23, 3.662, 23.648], [9.042, 5.118, 17.907], [5.477, 7.768, 23.225], [0.226, 10.355, 22.119], [7.22, 3.574, 17.219], [7.226, 3.662, 23.65], [0.006, 2.552, 19.402], [0.226, 8.916, 23.648], [8.975, 1.268, 21.638], [2.354, 3.269, 18.731], [3.273, 3.227, 16.772], [4.892, 7.195, 17.78], [3.599, 4.236, 15.127], [8.884, 1.369, 19.399], [8.994, 6.46, 19.535], [8.976, 7.768, 23.226], [8.978, 6.519, 21.641], [3.729, 6.472, 23.597], [5.477, 2.516, 23.224], [5.475, 1.267, 21.638], [0.227, 1.222, 23.591], [1.895, 1.455, 19.5], [7.225, 8.913, 23.649], [4.612, 1.862, 17.915], [5.475, 6.515, 21.641], [5.044, 6.527, 14.935], [8.977, 2.517, 23.224], [1.976, 7.769, 23.229], [8.972, 2.322, 17.174], [7.34, 10.434, 19.895], [0.228, 5.107, 22.126], [5.478, 9.238, 21.833], [3.728, 5.106, 22.124], [7.228, 1.221, 23.596], [0.441, 9.157, 18.407], [7.228, 5.104, 22.123], [1.976, 6.519, 21.644], [1.977, 2.517, 23.221], [7.228, 10.355, 22.122], [3.727, 3.663, 23.649], [8.624, 6.437, 16.499], [8.814, 0.727, 16.348], [9.389, 10.466, 14.913], [2.271, 0.069, 16.099], [2.278, 6.716, 15.216], [6.424, 7.832, 13.763], [2.797, 2.273, 13.439], [5.849, 6.241, 16.468], [7.144, 7.65, 16.391], [5.784, 10.447, 14.319], [1.31, 3.348, 16.451], [9.173, 7.766, 17.886], [7.315, 5.188, 20.042], [4.009, 8.716, 17.832], [10.126, 1.804, 13.262], [7.363, 5.23, 16.031], [2.52, 0.636, 12.112], [6.246, 2.461, 15.994], [3.503, 5.838, 14.407], [3.697, 5.609, 19.981]]}, "structure_after_r2SCAN": {"cell_angstrom": [10.5, 10.5, 29.0], "elements": "Si O O O O Si Si O O O Si O Si O O Si Si O Si Si O O O O O O O Si O O Si O O O O O O O Si O Si Si O O Si O Si O O O O Si O O O O Si O O O Si O O Si O O Si O O Si Si Si O O O O Hf O O Hf Hf O O O O O Hf O O O O O Hf O O O Hf O O O O O O Hf O O Hf Hf Hf O O O O O Hf O O Hf Hf Hf O O Hf O O Hf O O O O Hf Hf O O Hf O Hf O Hf Hf O Hf Hf O Al Al O Al O Ho Ho Al O O O O O Al O O O O Al O", "tags": "11111010010010001101010101001101001111001001101010010010000111100101101111211121121112111212112221221111212212122111111222222121212211222212222211111111111111111111", "positions_angstrom": [[8.868, 2.503, 12.633], [7.206, -0.174, 16.505], [2.437, 8.414, 11.368], [1.063, 8.247, 16.353], [8.902, 4.058, 13.076], [1.683, 9.349, 6.073], [9.146, 6.842, 9.763], [3.358, 4.165, 8.669], [4.925, 0.256, 5.83], [8.504, 8.194, 10.383], [9.61, 0.079, 6.257], [5.833, 0.377, 8.297], [-0.018, 0.122, 13.65], [0.012, 7.313, 8.949], [5.95, 8.423, 5.501], [5.747, 9.278, 8.567], [7.74, 1.888, 10.036], [1.551, 3.717, 12.646], [7.364, 8.308, 6.345], [4.892, 2.103, 11.069], [2.105, 6.207, 7.916], [0.296, 5.976, 12.714], [8.967, 1.576, 6.079], [7.537, 1.616, 13.128], [4.511, 8.769, 7.622], [5.939, 8.96, 10.123], [7.072, 8.589, 7.928], [4.584, 9.181, 6.028], [7.849, 0.28, 10.232], [0.276, 9.716, 12.332], [1.116, 0.447, 8.378], [5.39, 0.686, 11.775], [8.209, 4.13, 6.769], [3.106, 8.949, 5.35], [8.172, 6.589, 13.333], [2.936, 5.973, 12.488], [6.288, 2.552, 10.322], [3.75, 9.308, 16.117], [8.014, 2.541, 7.001], [8.266, 6.064, 8.67], [1.109, 6.636, 15.952], [0.682, 6.831, 7.545], [0.907, 7.991, 6.466], [7.284, 9.485, 12.341], [6.511, 0.377, 12.872], [1.533, 2.036, 8.363], [7.432, 9.317, 10.704], [8.243, 2.182, 8.573], [1.547, 5.184, 10.387], [2.145, 10.183, 7.385], [6.48, 2.259, 6.594], [1.659, 9.878, 11.39], [10.131, 0.107, 7.815], [10.202, 5.732, 6.889], [4.36, 2.983, 12.28], [7.892, 6.78, 6.176], [8.597, 5.654, 7.12], [3.987, 2.076, 7.403], [8.492, 9.428, 5.938], [9.1, 5.76, 10.957], [1.504, 5.148, 12.023], [3.711, 6.501, 10.029], [8.856, 2.499, 11.03], [5.31, 1.259, 7.034], [0.48, 10.253, 5.379], [3.723, 1.922, 9.943], [3.064, 2.584, 8.601], [1.227, 10.301, 9.867], [4.906, 7.594, 12.248], [2.675, 5.5, 9.236], [3.566, 7.248, 11.481], [9.2, 5.615, 12.579], [1.314, 0.216, 14.559], [7.166, 2.049, 18.849], [2.018, 8.889, 21.574], [0.328, -0.25, 19.748], [7.493, 8.7, 17.762], [3.418, 1.262, 15.486], [9.017, 8.889, 21.572], [5.295, 0.369, 16.03], [1.961, 6.218, 19.291], [3.768, 8.562, 23.387], [2.605, 8.01, 18.58], [5.606, 4.508, 17.552], [1.371, 5.682, 17.38], [2.014, 0.916, 21.372], [0.379, 3.664, 17.734], [0.314, 4.888, 19.679], [1.679, 0.067, 17.547], [5.517, 3.637, 21.573], [9.289, 10.04, 17.697], [9.018, 3.64, 21.576], [5.636, 5.784, 19.19], [5.431, 9.451, 18.016], [3.767, 0.87, 23.327], [0.266, 6.122, 23.337], [3.769, 10.001, 21.856], [10.181, 6.139, 15.436], [7.268, 6.12, 23.332], [2.018, 3.64, 21.571], [0.262, 7.414, 19.586], [7.143, 7.242, 19.144], [3.673, 0.068, 19.789], [5.551, 0.648, 19.231], [0.27, 3.311, 23.386], [9.093, 4.827, 17.647], [5.517, 7.416, 22.963], [0.266, 10.003, 21.857], [7.234, 3.268, 17.004], [7.266, 3.311, 23.388], [0.04, 2.208, 19.14], [0.266, 8.564, 23.386], [9.015, 0.917, 21.376], [2.365, 2.965, 18.496], [3.345, 2.95, 16.587], [4.926, 6.87, 17.54], [3.651, 4.004, 14.978], [8.919, 1.047, 19.16], [9.035, 6.13, 19.265], [9.017, 7.417, 22.963], [9.018, 6.168, 21.378], [3.769, 6.12, 23.335], [5.517, 2.165, 22.962], [5.515, 0.916, 21.376], [0.267, 0.87, 23.329], [1.936, 1.134, 19.252], [7.266, 8.562, 23.387], [4.609, 1.558, 17.755], [5.515, 6.164, 21.379], [5.121, 6.276, 14.703], [9.017, 2.165, 22.962], [2.016, 7.418, 22.966], [9.004, 2.055, 16.927], [7.387, 10.088, 19.648], [0.268, 4.755, 21.863], [5.518, 8.887, 21.57], [3.768, 4.754, 21.861], [7.268, 0.869, 23.333], [0.478, 8.823, 18.174], [7.268, 4.752, 21.861], [2.016, 6.168, 21.382], [2.018, 2.165, 22.958], [7.269, 10.003, 21.859], [3.767, 3.311, 23.386], [8.654, 6.159, 16.211], [8.814, 0.455, 16.143], [9.298, 10.198, 14.685], [2.285, -0.229, 15.883], [2.374, 6.464, 15.049], [6.446, 7.743, 13.675], [2.702, 2.158, 13.365], [5.888, 5.935, 16.225], [7.169, 7.384, 16.153], [5.829, 10.228, 14.199], [1.376, 3.042, 16.194], [9.208, 7.469, 17.646], [7.349, 4.844, 19.772], [4.028, 8.379, 17.579], [10.138, 1.67, 13.217], [7.386, 4.937, 15.837], [2.525, 0.51, 12.081], [6.183, 2.2, 15.825], [3.582, 5.592, 14.214], [3.736, 5.268, 19.735]]}, "notes_on_the_results": {"known_limit": "Where our DFT code holds a lanthanide's 4f shell in the core, it uses pslibrary's PAW files with an added f projector. That projector was set by agreement with VASP, so a repeat in VASP isn't wholly independent. "}, "run_times": ["melt and quench of 2 cells with the learned potential PET-MAD, 64 runs (164 atoms): 3,241 to 6,886 s each on 4 vCPUs (AMD EPYC, Intel Xeon).", "r²SCAN relaxation in our DFT code, 128 runs (164 atoms): 120 to 968 s each on 16 vCPUs (AMD EPYC, Intel Xeon).", "HSE06 single point in our DFT code, 4 runs (164 atoms): 566 to 756 s each on 16 vCPUs (AMD EPYC, Intel Xeon)."]}